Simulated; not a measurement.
{"formula": "Mo3RuB3", "space_group": "Cmcm", "property": "relaxed structure and formation energy", "method": {"name": "r²SCAN", "program": "dft", "known_error": "On alloys and other crystals with few anions or none in our tests, it missed measured formation enthalpies by 0.05 eV per atom and volumes by 1.5% on average. Its competing phases and elements may have used any of our builds. Put on one zero, their energies agreed within 0.13 meV per atom in nine of ten, but about one magnetic run in fifty ended in another state."}, "notes": ["A learned potential took the relaxation's first steps, and DFT finished it. No distortion of lower symmetry was looked for, except any that an order of spins or orbitals brings, so the crystal may be unstable against one.", "The hull is built from a list of measured and predicted phases of these elements, in the same method. Most of those were relaxed by a learned potential and then loosely by DFT, which in a few left the potential's cell as it was.", "In our tests the cohesive energies of 22 transition metals missed by 0.4 eV per atom on average, and a compound carries its elements' errors in proportion.", "The states at the Fermi level are averaged over about 0.1 eV.", "A label such as Mo1 counts that element's sites, in the structure's order.", "The formation energy is relative to bcc Mo, hcp Ru and α-rhombohedral B.", "Our list of phases has no other structure of this formula, so none was compared."], "caution": "Some of these results are doubtful; see the notes after them.", "structure": {"cell": {"a": 3.121, "b": 8.717, "c": 11.223}, "sites": [["Mo", "4c", 0, -0.0009, 0.25], ["Mo", "8f", 0, 0.2867, 0.6139], ["Ru", "4a", 0, 0, 0], ["B", "4c", 0, 0.2909, 0.25], ["B", "8f", 0, 0.4057, 0.1137]], "relaxed_in": "r²SCAN", "before_relaxation": {"source": "a calculated one, made by putting other elements into a structure from the Materials Project or the Crystallography Open Database and relaxing it with the learned potential PET-OMat", "space_group": "Cmcm", "cell": {"a": 3.13, "b": 8.766, "c": 11.214}, "sites": [["Mo", "4c", 0, 0.0012, 0.25], ["Mo", "8f", 0, 0.2847, 0.6135], ["Ru", "4a", 0, 0, 0], ["B", "4c", 0, 0.2916, 0.25], ["B", "8f", 0, 0.4073, 0.1146]]}}, "values": {"formation_energy_eV_per_atom": -0.404, "energy_above_hull_meV_per_atom": 46, "cohesive_energy_eV_per_atom": 6.37, "band_gap_eV": 0.0, "states_at_fermi_level_per_eV_per_atom": 0.54, "unenhanced_sommerfeld_coefficient_mJ_per_K2_per_mol_of_atoms": 1.27, "density_g_per_cm3": 9.17, "volume_Å3_per_atom": 10.9, "magnetic_order": "antiferromagnetic", "kind_of_order_is_decided_in_this_method": false, "net_moment_μB_per_formula_unit": 0.0, "dimensions_of_bonding": 3, "is_polar": false, "nearest_neighbours_Å": {"B–B": 1.83, "Ru–B": 2.18, "Mo–B": 2.29}, "neighbours": {"Mo1": "7 B (4 at 2.33, 2 at 2.39 and 1 at 2.54 Å), 2 Ru at 2.81 Å and 8 Mo (4 at 2.87, 2 at 2.92 and 2 at 3.12 Å)", "Mo2": "6 B (4 at 2.29, 1 at 2.68 and 1 at 2.76 Å), 3 Ru (2 at 2.74 and 1 at 2.81 Å) and 8 Mo at 2.87 to 3.12 Å", "Ru": "4 B at 2.18 Å, 8 Mo (4 at 2.74 and 4 at 2.81 Å) and 2 Ru at 3.12 Å", "B1": "2 B at 1.83 Å (114° apart) and 7 Mo (4 at 2.29, 2 at 2.39 and 1 at 2.54 Å)", "B2": "1 B at 1.83 Å, 2 Ru at 2.18 Å and 6 Mo (4 at 2.29 to 2.33 and 2 at 2.68 to 2.76 Å)"}, "lowest_mixture_of_other_formulas": [{"formula": "MoB", "space_group": "I4_1/amd", "share_of_atoms": 0.857, "formation_energy_eV_per_atom": -0.525, "structure_is_from": "the Materials Project"}, {"formula": "Ru", "share_of_atoms": 0.143}], "energy_above_that_mixture_meV_per_atom": 46}, "notes_on_the_results": {"notes": ["The magnetic order is undecided, since the lowest states are too close to rank with confidence. DFT often gives a metal weak moments that the real one lacks, so this one's may not be real."]}, "run_times": {"relaxation_and_ground_state": ["The learned potential PET-MAD, first guess at the structure, which DFT may not use (14 atoms): 11 s on 4 vCPUs (Intel Xeon).", "r²SCAN single point, 5 runs: from 8 s (14 atoms, 54 k-points, spin-polarised) to 78 s (28 atoms, 96 k-points, spin-polarised, light settings) on 4 vCPUs, summing to 3.2 min.", "r²SCAN single point, 4 runs (spin-polarised): from 5 s (14 atoms, 192 k-points, light settings) to 12 s (14 atoms, 576 k-points) on 16 vCPUs (AMD EPYC), summing to 39 s.", "r²SCAN single point (28 atoms, 288 k-points, spin-polarised): 3 s on one H100 GPU.", "r²SCAN relaxation (14 atoms, 288 k-points, spin-polarised, 7 steps): 14 s on 16 vCPUs (AMD EPYC).", "r²SCAN single point, 3 runs (spin-polarised, light settings): from 40 s (28 atoms, 96 k-points) to 2.3 min (56 atoms, 48 k-points) on 16 vCPUs (AMD EPYC), summing to 3.6 min.", "r²SCAN single point, 2 runs (spin-polarised, light settings): 11 min (28 atoms, 96 k-points) and 20 min (56 atoms, 48 k-points) on 4 vCPUs (Intel Xeon).", "r²SCAN single point with band energies (28 atoms, 288 k-points, bands at 158 k-points, spin-polarised): 5 s on one H100 GPU.", "Together these used 3.5 vCPU-hours and 8 s of an H100."]}}